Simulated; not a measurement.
{"formula": "C6H8K2O8", "space_group": "P2_1/c", "property": "spin–orbit splittings at the band edges", "method": {"name": "r²SCAN with spin–orbit coupling", "program": "dft", "known_error": "In our tests on 11 semiconductors with no atom heavier than tellurium, r²SCAN's split-off energies were typically 5% under the measured ones (in Carrier and Wei, arXiv:cond-mat/0403409), while its gaps are usually too narrow, and its spin splittings have had only one test against measurement (Sakano et al., arXiv:1205.3005)."}, "notes": ["The bands, and so the gap, were made self-consistent with spin–orbit coupling, with no atom moved.", "The crystal has an inversion, which with time reversal keeps every level twofold, so no band's spins are split.", "Coordinates of k are in the reciprocal axes of the conventional cell.", "The remaining notes are on the crystal's structure and ground state.", "The gap in r²SCAN+rVV10 is typically 20 to 30% too narrow, by our tests."], "structure": {"cell": {"a": 4.898, "b": 7.067, "c": 13.028, "beta": 95.1}, "sites": [["K", "4e", 0.0421, 0.1991, 0.1828], ["H", "4e", 0.0856, 0.1928, 0.9294], ["H", "4e", 0.2553, 0.5301, 0.0622], ["H", "4e", 0.3678, 0.6804, 0.4767], ["H", "4e", 0.4529, 0.5245, 0.8054], ["C", "4e", 0.4369, 0.6411, 0.6374], ["C", "4e", 0.4709, 0.5525, 0.0487], ["C", "4e", 0.4856, 0.2333, 0.9619], ["O", "4e", 0.1944, 0.6666, 0.659], ["O", "4e", 0.2225, 0.1873, 0.9896], ["O", "4e", 0.3519, 0.52, 0.8679], ["O", "4e", 0.3861, 0.0497, 0.8061]], "relaxed_in": "r²SCAN+rVV10", "starting_structure": "a measured one from the Crystallography Open Database"}, "values": {"r²SCAN_gap_without_the_coupling_eV": 5.36, "r²SCAN_gap_with_the_coupling_eV": 5.36, "valence_top_at": "near k = (0.17, 0, 0)", "conduction_bottom_at": "zone-boundary point k = (0.5, 0, 0)", "valence_spin_splitting_meV": 0, "valence_spin_splitting_coefficient_α_eV_Å": 0, "conduction_spin_splitting_meV": 0, "conduction_spin_splitting_coefficient_α_eV_Å": 0}, "ground_state": {"method": "r²SCAN+rVV10", "program": "dft", "energy_above_hull_meV_per_atom": 140, "magnetic_order": "none"}, "notes_on_the_results": {"notes": ["Without the coupling, neither edge is a threefold level that lies clear of the other bands, so no split-off energy is given."]}, "run_times": {"this_property": ["r²SCAN single point, 2 runs (48 atoms): 7 s (24 k-points) and 16 s (96 k-points) on 16 vCPUs (AMD EPYC).", "r²SCAN single point with band energies, 2 runs (48 atoms, 24 k-points): 12 s (bands at 27 k-points) and 16 s (bands at 61 k-points) on 16 vCPUs (AMD EPYC).", "r²SCAN+SOC single point with band energies (48 atoms, 24 k-points, with a search for the band edges over many further k-points): 22 s on 16 vCPUs (AMD EPYC).", "Together these used 19 vCPU-minutes."]}}